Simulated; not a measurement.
{"formula": "Ba2MnInS5", "space_group": "Cmc2_1", "property": "infrared spectrum", "method": {"name": "r²SCAN+rVV10, from the harmonic vibrations at Γ and the Born charges, with those charges from Berry phases, and with the electronic permittivity in PBEsol+U (U = 3.9 eV on Mn)", "program": "dft", "known_error": "In our tests of r²SCAN on 200 measured infrared and Raman lines of 41 crystals, half of the frequencies were within 1.6% and nine in ten within 7%, soft ones worst, but no intensity was compared with a measurement; none of those tests was on a magnet."}, "notes": ["By symmetry, the optical modes are 9A2, seen in Raman spectra alone; and 17A1 + 8B1 + 17B2, seen in both Raman and infrared spectra.", "Only a few kinds of bond are examined in naming a mode's motion, so it may also stretch others.", "The magnetic order has less symmetry than the atoms, and the modes are averaged over its domains, so any splitting that it causes is left out.", "The lines are at their harmonic, transverse frequencies. Stability away from Γ wasn't calculated. Intensities are areas, averaged over directions and for a mole of the formula as it's written. A relative one has the largest as 100, and is null where symmetry forbids the line. Brackets give the direction of the field that is absorbed. Only the main shares of the kinetic energy are given.", "The remaining notes are on the crystal's structure and ground state.", "Without a U, the gap in r²SCAN+rVV10 of a compound with moments on an open d shell can be several times too narrow.", "r²SCAN+rVV10 can choose the wrong magnetic order, or give one to a crystal that really has none."], "values": {"infrared_active_lines": 42, "strongest_line_cm-1": null}, "structure": {"cell": {"a": 4.128, "b": 17.627, "c": 12.388}, "sites": [["Ba", "4a", 0, 0.1237, 0], ["Ba", "4a", 0, 0.1251, 0.3666], ["Mn", "4a", 0, 0.4375, 0.2475], ["In", "4a", 0, 0.2061, 0.6683], ["S", "4a", 0, 0.039, 0.6703], ["S", "4a", 0, 0.3063, 0.036], ["S", "4a", 0, 0.3115, 0.3165], ["S", "4a", 0, 0.3466, 0.6825], ["S", "4a", 0, 0.4953, 0.4066]], "relaxed_in": "r²SCAN+rVV10", "starting_structure": "a calculated one from the Alexandria database"}, "ground_state": {"method": "r²SCAN+rVV10", "program": "dft", "energy_above_hull_meV_per_atom": 83, "magnetic_order": "antiferromagnetic"}, "notes_on_the_results": {"notes": ["HSE06 gave no electronic permittivity. One of its runs stopped before its end. So PBEsol stood in for HSE06, with a U of 3.9 eV on Mn. In our tests PBEsol+U's value was 8 to 34% above HSE06's in seven magnets, and 81% in one with a narrow gap, so it doesn't compare well with another crystal's in HSE06. In PBEsol+U the least direct gap is only 0.27 eV, under our limit of 0.3 eV, below which the response to a field may not be converged. So the spectrum's numbers are only as calculated, and none but the number of lines counts as a value.", "The Born charges, as means over directions and each element's atoms, are 2.75 for Ba, 2.50 for Mn, 3.28 for In and −2.26 for S. A line's dipole needn't follow from the mean Born charges, since their principal values run from 2.10 to 3.49 for Ba, from 1.26 to 4.12 for Mn, from 2.04 to 4.32 for In and from −4.13 to −0.55 for S."]}, "run_times": {"this_property": ["r²SCAN+rVV10 finite-difference Γ-point phonons with their ground state (36 atoms, 48 k-points, spin-polarised): 2.0 h on 16 vCPUs (Intel Xeon).", "r²SCAN+rVV10 single point with Berry-phase polarisation, 55 runs (36 atoms, 60 k-points, spin-polarised): 63 s to 4.6 min each on 16 vCPUs (Intel Xeon), summing to 2.1 h.", "HSE06 single point (36 atoms, 12 k-points, spin-polarised): 2.2 min on 16 vCPUs (Intel Xeon).", "HSE06 DFPT permittivity and Born charges with their ground state, unfinished (36 atoms, 12 k-points, spin-polarised): 10 h on 32 vCPUs (Intel Xeon).", "PBEsol+U single point, 2 runs (36 atoms, 12 k-points, spin-polarised): 32 to 43 s each on 4 vCPUs (Intel Xeon).", "PBEsol+U single point (36 atoms, 48 k-points, spin-polarised): 54 s on 16 vCPUs (Intel Xeon).", "PBEsol+U search for the lowest filling of the orbitals (36 atoms, 4 k-points, spin-polarised, light settings): 33 s on 4 vCPUs (Intel Xeon).", "PBEsol+U single point with band energies, 3 runs (36 atoms, 48 k-points, spin-polarised): from 87 s (bands at 25 k-points) to 5.5 min (bands at 81 k-points) on 16 vCPUs (Intel Xeon), summing to 9.2 min.", "PBEsol+U DFPT permittivity and Born charges with their ground state (36 atoms, 48 k-points, 75-point k-mesh for the density and further k-points of its own for the field's response, spin-polarised): 7.7 min on 32 vCPUs (Intel Xeon).", "Together these used 393 vCPU-hours."]}}